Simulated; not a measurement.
{"material": "amorphous Si₆₁Al₃₉ oxynitride with 47% N", "family": "silicate glasses and oxynitrides", "design": {"base": "Si", "second": "Al", "second_percent": 39, "third": null, "third_percent": 0, "fourth": null, "fourth_percent": 0, "nitrogen": 47}, "nominal_atomic_percent": {"Al": 15.84, "N": 27.91, "O": 31.47, "Si": 24.78}, "method": "One cell of this glass, which learned potentials quenched from the melt and DFT then relaxed. One cell's values scatter about the glass's. Springs kept the hot anions from pairing. So fast a quench leaves more disorder than a real glass has, and the composition may really crystallise or unmix. VASP then calculated the cells in r²SCAN+rVV10 at one k-point, without spin. A cell counts as relaxed if no force is over 0.15 eV/Å. A learned potential proposes how the ions follow a strain or a field, and directions in which it slides are pinned. That can leave one cell's modulus a fifth too high. The moduli are Voigt's averages, an upper bound. Neighbours are counted within 1.32 times the cation's usual distance to its three nearest anions, and their means are over the cations. The mean bond length averages each kind of bond's median. The formation energy is from the elements' crystals and molecules, whose runs had their own cutoff and k-meshes, with no correction. The electrons' responses are plain r²SCAN's. The spectrum is of independent electrons on a finer mesh, with the empty bands raised by HSE06's shift. Tauc's line is fitted where α is 30,000 to 200,000 per cm, and no gap is given where it ends well below the cells' lowest transitions. The index is at 633 nm, from ε∞ in a finite field, with that spectrum's dispersion.", "check_against_measurements": {"summary": "Against measurements on dense films and bulk glasses of oxides and oxynitrides, this method's mean error, and its root-mean-square error in a change, were: density 1% low and 5% (45 cases); Young's modulus 18% low and 21% (29 cases); index 1% high and 3% (34 cases); dielectric constant κ 3% low and 37% (76 cases); Tauc gap 13% low and 23% (31 cases, and 1 with no value). Over amorphous materials of all sorts, they were 1% high and 2% for 50 bond lengths, and 1% high and 13% for 53 coordination numbers. No formation energy or thermal conductivity was compared.", "properties": {"density": {"bar": "met", "least_change_taken_as_resolved": "12%"}, "Young's modulus": {"bar": "missed, with an error in a change of 21% (23% among films), against a bar of 11% and 64% for predicting no change", "least_change_taken_as_resolved": "26%"}, "refractive index": {"bar": "missed, with an error in a change of 4.1% among films, against a bar of 3.5% and 19% for predicting no change", "least_change_taken_as_resolved": "7%"}, "dielectric constant κ": {"bar": "missed, with an error in a change of 37% (45% among films), against a bar of 15% and 90% for predicting no change", "least_change_taken_as_resolved": "57%"}, "Tauc gap": {"bar": "missed, with an error in a change of 23%, against a bar of 9% and 39% for predicting no change", "least_change_taken_as_resolved": "26%"}, "mean bond length": {"bar": "missed, with an error in a change of 2.7% among films, against a bar of 2% and 22% for predicting no change", "least_change_taken_as_resolved": "4%"}, "mean coordination number": {"bar": "missed, with an error in a change of 13% (15% among films), against a bar of 10% and 69% for predicting no change", "least_change_taken_as_resolved": "17%"}}}, "atoms_in_the_cell": {"Al": 16, "N": 28, "O": 32, "Si": 25}, "density_g_per_cm3": 2.868, "youngs_modulus_gpa": 156.137, "mean_coordination": 4.122, "mean_bond_length_angstrom": 1.759, "formation_energy_ev_per_atom": -2.109, "static_dielectric_constant": 7.51, "refractive_index": 1.782, "tauc_gap_ev": 5.508, "bulk_modulus_gpa": 112.425, "shear_modulus_gpa": 61.542, "electronic_dielectric_constant": 3.111, "hse06_gap_between_levels_at_gamma_ev": 4.726, "failures": [], "structure_from_the_learned_potential": {"cubic_cell_side_angstrom": 10.577, "positions_angstrom": {"Al": [[7.691, 0.984, 3.495], [3.777, 1.925, 0.972], [0.727, 1.789, 1.713], [0.707, 8.614, 2.15], [0.291, 4.778, 8.253], [7.105, 5.403, 10.067], [1.749, 4.605, 1.067], [6.911, 3.024, 1.172], [8.463, 8.283, 1.512], [9.943, 4.329, 3.416], [9.468, 1.743, 7.479], [7.897, 5.979, 5.082], [4.754, 5.996, 0.776], [8.948, 7.586, 7.546], [2.438, 3.043, 3.204], [6.758, 0.613, 6.315]], "N": [[10.003, 8.785, 8.364], [0.587, 7.373, 0.676], [2.11, 10.352, 4.773], [2.97, 8.526, 0.672], [8.889, 9.684, 0.372], [0.124, 4.825, 10.17], [6.215, 4.934, 1.152], [7.051, 6.337, 3.431], [0.404, 8.029, 5.405], [9.638, 8.437, 2.897], [8.469, 6.407, 0.881], [0.623, 2.738, 3.421], [2.215, 2.869, 1.216], [1.559, 0.002, 1.911], [2.144, 8.026, 3.276], [4.532, 3.613, 7.12], [6.997, 4.65, 5.942], [5.16, 6.566, 7.307], [0.197, 1.406, 6.145], [0.999, 10.023, 9.845], [7.87, 1.963, 6.657], [5.573, 8.11, 4.892], [2.804, 1.786, 6.865], [4.345, 6.019, 4.679], [3.666, 0.431, 10.476], [9.692, 5.936, 4.48], [8.286, 7.794, 5.6], [10.092, 6.068, 7.266]], "O": [[6.97, 9.202, 1.872], [6.997, 2.46, 4.123], [5.121, 1.04, 8.315], [9.283, 3.354, 4.92], [4.07, 9.764, 2.815], [1.994, 7.633, 8.859], [7.209, 10.301, 4.644], [2.741, 4.826, 2.829], [0.242, 5.141, 2.03], [3.053, 8.028, 5.977], [1.772, 9.885, 7.274], [6.762, 9.536, 6.922], [8.101, 3.692, 10.438], [7.479, 1.262, 1.722], [1.68, 5.762, 5.258], [9.931, 3.214, 8.47], [5.312, 2.551, 0.859], [6.395, 0.098, 10.238], [9.276, 0.761, 8.866], [2.937, 5.87, 0.309], [7.462, 7.369, 8.522], [10.104, 2.192, 0.548], [4.675, 7.161, 2.25], [5.627, 6.73, 10.03], [9.408, 0.918, 3.717], [6.556, 4.671, 8.615], [1.8, 4.33, 7.515], [3.473, 1.61, 3.056], [4.999, 8.959, 8.878], [5.209, 1.171, 5.798], [2.881, 3.685, 4.976], [8.377, 4.137, 2.468]], "Si": [[1.709, 0.612, 6.286], [4.987, 10.507, 9.491], [4.462, 7.25, 5.916], [4.511, 1.837, 7.054], [2.91, 5.257, 4.386], [1.938, 8.603, 4.909], [7.641, 3.124, 5.463], [2.857, 3.484, 6.692], [9.674, 3.341, 10.114], [2.797, 0.144, 3.253], [2.296, 10.139, 0.328], [6.97, 8.894, 5.454], [5.83, 7.563, 8.601], [9.613, 7.778, 4.395], [7.415, 10.4, 0.846], [10.235, 1.944, 4.628], [3.476, 8.359, 2.283], [9.8, 10.006, 9.58], [2.082, 7.317, 10.459], [1.1, 8.993, 8.444], [0.258, 6.317, 5.785], [5.8, 4.825, 7.219], [10.163, 6.019, 0.744], [5.508, 6.869, 3.727], [7.523, 5.478, 2.08]]}}, "structure_relaxed_by_dft": {"cubic_cell_side_angstrom": 10.567, "positions_angstrom": {"Al": [[7.674, 0.974, 3.488], [3.781, 1.937, 0.971], [0.726, 1.781, 1.709], [0.714, 8.612, 2.144], [0.289, 4.773, 8.242], [7.09, 5.405, 10.058], [1.754, 4.611, 1.08], [6.924, 3.031, 1.187], [8.454, 8.281, 1.517], [9.921, 4.319, 3.412], [9.448, 1.749, 7.473], [7.886, 5.975, 5.071], [4.743, 5.989, 0.777], [8.936, 7.565, 7.536], [2.44, 3.045, 3.195], [6.738, 0.606, 6.321]], "N": [[9.991, 8.769, 8.347], [0.6, 7.362, 0.686], [2.112, 10.349, 4.771], [2.982, 8.517, 0.667], [8.879, 9.667, 0.362], [0.122, 4.828, 10.155], [6.2, 4.93, 1.151], [7.045, 6.342, 3.429], [0.406, 8.02, 5.4], [9.637, 8.428, 2.889], [8.456, 6.412, 0.883], [0.62, 2.73, 3.419], [2.212, 2.869, 1.216], [1.56, 10.563, 1.908], [2.147, 8.026, 3.273], [4.523, 3.613, 7.112], [6.989, 4.65, 5.934], [5.152, 6.561, 7.306], [0.192, 1.406, 6.143], [1.001, 9.996, 9.832], [7.852, 1.959, 6.648], [5.568, 8.101, 4.892], [2.799, 1.783, 6.867], [4.338, 6.013, 4.676], [3.664, 0.442, 10.459], [9.679, 5.93, 4.475], [8.277, 7.787, 5.596], [10.081, 6.062, 7.26]], "O": [[6.967, 9.207, 1.881], [6.976, 2.454, 4.112], [5.138, 1.037, 8.297], [9.266, 3.343, 4.911], [4.076, 9.756, 2.815], [1.998, 7.621, 8.844], [7.197, 10.292, 4.648], [2.731, 4.83, 2.818], [0.229, 5.122, 2.025], [3.049, 8.023, 5.975], [1.771, 9.874, 7.263], [6.755, 9.521, 6.927], [8.095, 3.697, 10.431], [7.497, 1.269, 1.716], [1.678, 5.754, 5.257], [9.92, 3.213, 8.457], [5.328, 2.53, 0.88], [6.403, 0.1, 10.221], [9.268, 0.755, 8.852], [2.937, 5.859, 0.303], [7.456, 7.347, 8.52], [10.101, 2.186, 0.538], [4.67, 7.149, 2.249], [5.617, 6.729, 10.028], [9.392, 0.9, 3.719], [6.545, 4.66, 8.614], [1.794, 4.328, 7.503], [3.475, 1.616, 3.049], [4.991, 8.956, 8.873], [5.196, 1.163, 5.785], [2.867, 3.677, 4.966], [8.352, 4.131, 2.468]], "Si": [[1.704, 0.613, 6.281], [4.988, 10.506, 9.485], [4.454, 7.245, 5.915], [4.506, 1.837, 7.046], [2.904, 5.252, 4.379], [1.935, 8.6, 4.907], [7.621, 3.117, 5.456], [2.851, 3.477, 6.686], [9.665, 3.343, 10.103], [2.803, 0.148, 3.253], [2.301, 10.129, 0.32], [6.962, 8.883, 5.453], [5.82, 7.558, 8.598], [9.606, 7.775, 4.388], [7.419, 10.398, 0.842], [10.223, 1.933, 4.622], [3.479, 8.352, 2.279], [9.792, 9.989, 9.563], [2.087, 7.312, 10.447], [1.097, 8.975, 8.427], [0.257, 6.306, 5.78], [5.796, 4.823, 7.212], [10.15, 6.021, 0.743], [5.501, 6.864, 3.726], [7.505, 5.481, 2.076]]}}, "run_times": ["melt and quench on the learned potential PET-MAD-S 1.6 (with VASP's single points, to correct its pressure), 6 runs (96 to 101 atoms): 6,563 to 9,833 s each on 4 vCPUs (AMD EPYC).", "r²SCAN+rVV10 relaxation in VASP, 6 runs (96 to 101 atoms): 256 to 337 s each on 16 vCPUs (AMD EPYC).", "r²SCAN response to a field in VASP, 4 runs (96 to 101 atoms): 660 to 911 s each on 16 vCPUs (AMD EPYC).", "r²SCAN+rVV10 force constants in VASP, 4 runs (96 to 101 atoms): 387 to 627 s each on 16 vCPUs (AMD EPYC, Intel Xeon).", "r²SCAN+rVV10 elastic constants in VASP, 6 runs (96 to 101 atoms): 658 to 884 s each on 16 vCPUs (AMD EPYC).", "HSE06 levels in VASP, 4 runs (96 to 101 atoms): 81 to 591 s each on 16 vCPUs (AMD EPYC).", "r²SCAN optical spectrum in VASP, 4 runs (96 to 101 atoms): 378 to 558 s each on 16 vCPUs (AMD EPYC)."]}